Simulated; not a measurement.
{"material": "amorphous Y₀.₆Er₀.₄O₁.₅ on 4H-SiC", "family": "amorphous insulators on GaN and silicon carbide", "design": {"channel": "4H-SiC", "host": "Y", "guest": "Er", "share": 0.4, "nitrogen": 0}, "what": "one periodic stack of amorphous Y₀.₆Er₀.₄O₁.₅ and 4H-SiC(0001), with two interfaces", "formula": "Er15Y23C120H24O69Si120", "method": "Quenched from the melt with the learned potential PET-MAD, and partly relaxed in r²SCAN (our DFT code) with the channel's inner planes held. The barriers use this stack's line-up, HSE06 edges for the channel, and dielectric-dependent PBE0 edges for the vibrating glass. The channel is two mirrored halves, whose backs are capped with hydrogen and face each other across a gap.", "check_against_measurements": {"summary": "Barriers for holes were compared with 18 photoemission values from three groups, mostly of simple oxides on GaN. A change of insulator within one group's values was 0.63 eV off, against 1.03 eV for predicting no change, but among the metal oxides alone it was hardly better than predicting no change. Barriers for electrons failed the same check (1.6 eV off, no better than no change), and oxynitrides, the interface's own dipole and the other properties are unchecked.", "properties": {"barrier for holes": {"bar": "missed, with an error in a change of 0.63 eV, where 0.5 was allowed and predicting no change gives 1.03", "least_change_taken_as_resolved": "0.65 eV"}}, "failed": {"barrier for electrons": "an error in a change of 1.63 eV, against a bar of 0.50 and 1.60 for predicting no change"}}, "known_limit": "Against 12 measured cases on GaN and SiC, ten of this method's conduction edges were within about 0.8 eV, as often high as low. MgO's was about 3 eV too low, and that of an oxide of Al and Ti 1.5 eV too high. So a change in the barrier for electrons between insulators was no better than predicting none. Where our DFT code holds a lanthanide's 4f shell in the core, it uses pslibrary's PAW files with an added f projector. That projector was set by agreement with VASP, so a repeat in VASP isn't wholly independent.", "caveats": ["The learned potential treated Er as Y. DFT has Er with its 4f shell in the core, so the edges leave out any 4f levels.", "By our own rule, a cell is partly crystallised if its cations' strongest Bragg peak is over half a perfect crystal's. Glassy ones have 0.15 to 0.4 of it, and some lie between.", "The hybrid's gaps of these glasses can miss those of real films by about 2 eV either way. Silica's is 9.9 eV against a measured 8.9 (Afanas'ev and Stesmans, 2000), and MgO's barriers on GaN are 2.3 eV for holes and 0.1 for electrons, against a measured 1.2 and 2.8 (Supardan and colleagues, 2019)."], "quench_ps": 13.8, "partly_crystallised": false, "strongest_bragg_peak_of_the_cations": 0.453, "barriers_ev": {"electrons": -0.285, "holes": 2.754}, "r2scan_gap_at_one_k_point_ev": 1.848, "largest_force_left_ev_angstrom": 0.2, "structure_from_learned_potential": {"lattice_angstrom": [[9.228, 5.328, 0.0], [-9.228, 5.328, 0.0], [0.0, 0.0, 46.512]], "sites_fractional": [["Si", 0.0036, 0.5012, 0.5895], ["Si", 0.1677, 0.8363, 0.592], ["Si", 0.9971, 0.0009, 0.5895], ["Si", 0.1602, 0.3314, 0.5878], ["Si", 0.3339, 0.6651, 0.5899], ["Si", 0.3312, 0.1728, 0.5905], ["Si", 0.5015, 0.5049, 0.5872], ["Si", 0.6663, 0.8374, 0.588], ["Si", 0.4987, 0.0092, 0.59], ["Si", 0.668, 0.3388, 0.5885], ["Si", 0.8354, 0.6691, 0.5891], ["Si", 0.8313, 0.1683, 0.5887], ["C", 0.1686, 0.6699, 0.5768], ["C", 0.3309, 0.0045, 0.577], ["C", 0.1648, 0.167, 0.5755], ["C", 0.3312, 0.4992, 0.5751], ["C", 0.4982, 0.8377, 0.5766], ["C", 0.4992, 0.3355, 0.5756], ["C", 0.6696, 0.6713, 0.5751], ["C", 0.8323, 0.0023, 0.5751], ["C", 0.6658, 0.1703, 0.5754], ["C", 0.8368, 0.5036, 0.5758], ["C", 0.0014, 0.8349, 0.5765], ["C", 0.9969, 0.3344, 0.5748], ["Si", 0.167, 0.6675, 0.5358], ["Si", 0.3325, 0.0006, 0.5358], ["Si", 0.1666, 0.1664, 0.5351], ["Si", 0.3326, 0.4998, 0.5348], ["Si", 0.4993, 0.8343, 0.5355], ["Si", 0.4993, 0.3329, 0.5351], ["Si", 0.6677, 0.6677, 0.5347], ["Si", 0.8333, 0.0004, 0.5349], ["Si", 0.6663, 0.1671, 0.5351], ["Si", 0.8343, 0.5007, 0.5352], ["Si", 0.0006, 0.8335, 0.5356], ["Si", 0.9992, 0.3336, 0.5347], ["C", 0.1667, 0.5, 0.5216], ["C", 0.3333, 0.8333, 0.5216], ["C", 0.1667, 1.0, 0.5216], ["C", 0.3333, 0.3333, 0.5216], ["C", 0.5, 0.6667, 0.5216], ["C", 0.5, 0.1667, 0.5216], ["C", 0.6667, 0.5, 0.5216], ["C", 0.8333, 0.8333, 0.5216], ["C", 0.6667, 1.0, 0.5216], ["C", 0.8333, 0.3333, 0.5216], ["C", 0.0, 0.6667, 0.5216], ["C", 0.0, 0.1667, 0.5216], ["Si", 0.1667, 0.5, 0.4809], ["Si", 0.3333, 0.8333, 0.4809], ["Si", 0.1667, 1.0, 0.4809], ["Si", 0.3333, 0.3333, 0.4809], ["Si", 0.5, 0.6667, 0.4809], ["Si", 0.5, 0.1667, 0.4809], ["Si", 0.6667, 0.5, 0.4809], ["Si", 0.8333, 0.8333, 0.4809], ["Si", 0.6667, 1.0, 0.4809], ["Si", 0.8333, 0.3333, 0.4809], ["Si", 0.0, 0.6667, 0.4809], ["Si", 0.0, 0.1667, 0.4809], ["C", 0.1667, 0.6667, 0.4674], ["C", 0.3333, 0.0, 0.4674], ["C", 0.1667, 0.1667, 0.4674], ["C", 0.3333, 0.5, 0.4674], ["C", 0.5, 0.8333, 0.4674], ["C", 0.5, 0.3333, 0.4674], ["C", 0.6667, 0.6667, 0.4674], ["C", 0.8333, 0.0, 0.4674], ["C", 0.6667, 0.1667, 0.4674], ["C", 0.8333, 0.5, 0.4674], ["C", 0.0, 0.8333, 0.4674], ["C", 0.0, 0.3333, 0.4674], ["Si", 0.1667, 0.6667, 0.4268], ["Si", 0.3333, 0.0, 0.4268], ["Si", 0.1667, 0.1667, 0.4268], ["Si", 0.3333, 0.5, 0.4268], ["Si", 0.5, 0.8333, 0.4268], ["Si", 0.5, 0.3333, 0.4268], ["Si", 0.6667, 0.6667, 0.4268], ["Si", 0.8333, 0.0, 0.4268], ["Si", 0.6667, 0.1667, 0.4268], ["Si", 0.8333, 0.5, 0.4268], ["Si", 0.0, 0.8333, 0.4268], ["Si", 0.0, 0.3333, 0.4268], ["C", 1.0, 0.5, 0.4134], ["C", 0.1667, 0.8333, 0.4134], ["C", 0.0, 0.0, 0.4134], ["C", 0.1667, 0.3333, 0.4134], ["C", 0.3333, 0.6667, 0.4134], ["C", 0.3333, 0.1667, 0.4134], ["C", 0.5, 0.5, 0.4134], ["C", 0.6667, 0.8333, 0.4134], ["C", 0.5, 1.0, 0.4134], ["C", 0.6667, 0.3333, 0.4134], ["C", 0.8333, 0.6667, 0.4134], ["C", 0.8333, 0.1667, 0.4134], ["Si", 1.0, 0.5, 0.3727], ["Si", 0.1667, 0.8333, 0.3727], ["Si", 0.0, 0.0, 0.3727], ["Si", 0.1667, 0.3333, 0.3727], ["Si", 0.3333, 0.6667, 0.3727], ["Si", 0.3333, 0.1667, 0.3727], ["Si", 0.5, 0.5, 0.3727], ["Si", 0.6667, 0.8333, 0.3727], ["Si", 0.5, 1.0, 0.3727], ["Si", 0.6667, 0.3333, 0.3727], ["Si", 0.8333, 0.6667, 0.3727], ["Si", 0.8333, 0.1667, 0.3727], ["C", 0.1667, 0.6667, 0.3591], ["C", 0.3333, 0.0, 0.3591], ["C", 0.1667, 0.1667, 0.3591], ["C", 0.3333, 0.5, 0.3591], ["C", 0.5, 0.8333, 0.3591], ["C", 0.5, 0.3333, 0.3591], ["C", 0.6667, 0.6667, 0.3591], ["C", 0.8333, 0.0, 0.3591], ["C", 0.6667, 0.1667, 0.3591], ["C", 0.8333, 0.5, 0.3591], ["C", 0.0, 0.8333, 0.3591], ["C", 0.0, 0.3333, 0.3591], ["H", 0.1667, 0.6667, 0.3361], ["H", 0.3333, 0.0, 0.3361], ["H", 0.1667, 0.1667, 0.3361], ["H", 0.3333, 0.5, 0.3361], ["H", 0.5, 0.8333, 0.3361], ["H", 0.5, 0.3333, 0.3361], ["H", 0.6667, 0.6667, 0.3361], ["H", 0.8333, 0.0, 0.3361], ["H", 0.6667, 0.1667, 0.3361], ["H", 0.8333, 0.5, 0.3361], ["H", 0.0, 0.8333, 0.3361], ["H", 0.0, 0.3333, 0.3361], ["Si", 0.999, 0.5022, 0.9996], ["Si", 0.1645, 0.8308, 0.0003], ["Si", 0.0071, 0.0072, 0.0005], ["Si", 0.1688, 0.3358, 0.0013], ["Si", 0.3328, 0.6666, 0.9989], ["Si", 0.338, 0.1651, 0.0002], ["Si", 0.5012, 0.4999, 0.9981], ["Si", 0.6701, 0.8347, 0.9979], ["Si", 0.5021, 0.9989, 0.0014], ["Si", 0.6673, 0.3346, 0.9988], ["Si", 0.837, 0.6732, 0.0006], ["Si", 0.8343, 0.1698, 0.9995], ["C", 0.1667, 0.6657, 0.0134], ["C", 0.3339, 0.9981, 0.0139], ["C", 0.1728, 0.1703, 0.0139], ["C", 0.3361, 0.502, 0.0131], ["C", 0.5027, 0.8318, 0.0129], ["C", 0.5013, 0.3342, 0.0128], ["C", 0.6669, 0.6681, 0.0125], ["C", 0.8353, 0.002, 0.0125], ["C", 0.6681, 0.1686, 0.0135], ["C", 0.8336, 0.5029, 0.0132], ["C", 0.0022, 0.8381, 0.0141], ["C", 0.0004, 0.3354, 0.0134], ["Si", 0.1667, 0.6662, 0.0539], ["Si", 0.3333, 0.9997, 0.0543], ["Si", 0.168, 0.1673, 0.0543], ["Si", 0.3342, 0.5006, 0.0538], ["Si", 0.5006, 0.8325, 0.0538], ["Si", 0.5002, 0.3337, 0.0537], ["Si", 0.6662, 0.6669, 0.0536], ["Si", 0.8331, 0.9999, 0.0536], ["Si", 0.6671, 0.1674, 0.054], ["Si", 0.8333, 0.5004, 0.0539], ["Si", 0.0003, 0.8341, 0.0543], ["Si", 0.9998, 0.3338, 0.054], ["C", 0.1667, 0.5, 0.0676], ["C", 0.3333, 0.8333, 0.0676], ["C", 0.1667, 1.0, 0.0676], ["C", 0.3333, 0.3333, 0.0676], ["C", 0.5, 0.6667, 0.0676], ["C", 0.5, 0.1667, 0.0676], ["C", 0.6667, 0.5, 0.0676], ["C", 0.8333, 0.8333, 0.0676], ["C", 0.6667, 1.0, 0.0676], ["C", 0.8333, 0.3333, 0.0676], ["C", 0.0, 0.6667, 0.0676], ["C", 0.0, 0.1667, 0.0676], ["Si", 0.1667, 0.5, 0.1083], ["Si", 0.3333, 0.8333, 0.1083], ["Si", 0.1667, 1.0, 0.1083], ["Si", 0.3333, 0.3333, 0.1083], ["Si", 0.5, 0.6667, 0.1083], ["Si", 0.5, 0.1667, 0.1083], ["Si", 0.6667, 0.5, 0.1083], ["Si", 0.8333, 0.8333, 0.1083], ["Si", 0.6667, 1.0, 0.1083], ["Si", 0.8333, 0.3333, 0.1083], ["Si", 0.0, 0.6667, 0.1083], ["Si", 0.0, 0.1667, 0.1083], ["C", 0.1667, 0.6667, 0.1218], ["C", 0.3333, 0.0, 0.1218], ["C", 0.1667, 0.1667, 0.1218], ["C", 0.3333, 0.5, 0.1218], ["C", 0.5, 0.8333, 0.1218], ["C", 0.5, 0.3333, 0.1218], ["C", 0.6667, 0.6667, 0.1218], ["C", 0.8333, 0.0, 0.1218], ["C", 0.6667, 0.1667, 0.1218], ["C", 0.8333, 0.5, 0.1218], ["C", 0.0, 0.8333, 0.1218], ["C", 0.0, 0.3333, 0.1218], ["Si", 0.1667, 0.6667, 0.1624], ["Si", 0.3333, 0.0, 0.1624], ["Si", 0.1667, 0.1667, 0.1624], ["Si", 0.3333, 0.5, 0.1624], ["Si", 0.5, 0.8333, 0.1624], ["Si", 0.5, 0.3333, 0.1624], ["Si", 0.6667, 0.6667, 0.1624], ["Si", 0.8333, 0.0, 0.1624], ["Si", 0.6667, 0.1667, 0.1624], ["Si", 0.8333, 0.5, 0.1624], ["Si", 0.0, 0.8333, 0.1624], ["Si", 0.0, 0.3333, 0.1624], ["C", 1.0, 0.5, 0.1758], ["C", 0.1667, 0.8333, 0.1758], ["C", 0.0, 0.0, 0.1758], ["C", 0.1667, 0.3333, 0.1758], ["C", 0.3333, 0.6667, 0.1758], ["C", 0.3333, 0.1667, 0.1758], ["C", 0.5, 0.5, 0.1758], ["C", 0.6667, 0.8333, 0.1758], ["C", 0.5, 1.0, 0.1758], ["C", 0.6667, 0.3333, 0.1758], ["C", 0.8333, 0.6667, 0.1758], ["C", 0.8333, 0.1667, 0.1758], ["Si", 1.0, 0.5, 0.2165], ["Si", 0.1667, 0.8333, 0.2165], ["Si", 0.0, 0.0, 0.2165], ["Si", 0.1667, 0.3333, 0.2165], ["Si", 0.3333, 0.6667, 0.2165], ["Si", 0.3333, 0.1667, 0.2165], ["Si", 0.5, 0.5, 0.2165], ["Si", 0.6667, 0.8333, 0.2165], ["Si", 0.5, 1.0, 0.2165], ["Si", 0.6667, 0.3333, 0.2165], ["Si", 0.8333, 0.6667, 0.2165], ["Si", 0.8333, 0.1667, 0.2165], ["C", 0.1667, 0.6667, 0.2301], ["C", 0.3333, 0.0, 0.2301], ["C", 0.1667, 0.1667, 0.2301], ["C", 0.3333, 0.5, 0.2301], ["C", 0.5, 0.8333, 0.2301], ["C", 0.5, 0.3333, 0.2301], ["C", 0.6667, 0.6667, 0.2301], ["C", 0.8333, 0.0, 0.2301], ["C", 0.6667, 0.1667, 0.2301], ["C", 0.8333, 0.5, 0.2301], ["C", 0.0, 0.8333, 0.2301], ["C", 0.0, 0.3333, 0.2301], ["H", 0.1667, 0.6667, 0.2531], ["H", 0.3333, 0.0, 0.2531], ["H", 0.1667, 0.1667, 0.2531], ["H", 0.3333, 0.5, 0.2531], ["H", 0.5, 0.8333, 0.2531], ["H", 0.5, 0.3333, 0.2531], ["H", 0.6667, 0.6667, 0.2531], ["H", 0.8333, 0.0, 0.2531], ["H", 0.6667, 0.1667, 0.2531], ["H", 0.8333, 0.5, 0.2531], ["H", 0.0, 0.8333, 0.2531], ["H", 0.0, 0.3333, 0.2531], ["O", 0.7586, 0.488, 0.7249], ["O", 0.9064, 0.426, 0.9064], ["O", 0.3289, 0.9041, 0.7508], ["Y", 0.1911, 0.3899, 0.7195], ["O", 0.9014, 0.0801, 0.7943], ["O", 0.7421, 0.3069, 0.77], ["O", 0.6996, 0.8852, 0.85], ["O", 0.1575, 0.8243, 0.9658], ["O", 0.9838, 0.6864, 0.7608], ["O", 0.3895, 0.9515, 0.8514], ["Y", 0.1715, 0.5103, 0.815], ["Y", 0.9784, 0.2584, 0.6601], ["O", 0.5446, 0.1145, 0.7173], ["O", 0.9563, 0.2504, 0.7188], ["Y", 0.107, 0.1482, 0.8135], ["O", 0.5272, 0.0901, 0.9102], ["Er", 0.3835, 0.9455, 0.8022], ["Er", 0.1374, 0.0209, 0.6576], ["O", 0.331, 0.1877, 0.6265], ["O", 0.3665, 0.6357, 0.7341], ["O", 0.0692, 0.9628, 0.7161], ["O", 0.3555, 0.3281, 0.734], ["Er", 0.4023, 0.5183, 0.7768], ["O", 0.3313, 0.6643, 0.9638], ["Y", 0.243, 0.7119, 0.659], ["Y", 0.77, 0.517, 0.7765], ["O", 0.5122, 0.5896, 0.8692], ["O", 0.6115, 0.0244, 0.8018], ["O", 0.1593, 0.2228, 0.6778], ["Y", 0.7508, 0.7118, 0.8604], ["O", 0.1637, 0.332, 0.966], ["O", 0.1536, 0.9897, 0.9132], ["Y", 0.3203, 0.0889, 0.7248], ["O", 0.8335, 0.1755, 0.9641], ["O", 0.3391, 0.1516, 0.9644], ["Y", 0.5015, 0.8822, 0.7252], ["O", 0.4644, 0.8357, 0.6792], ["O", 0.878, 0.076, 0.912], ["Y", 0.8915, 0.0181, 0.7194], ["O", 0.2237, 0.5804, 0.8598], ["Er", 0.2049, 0.1938, 0.9368], ["O", 0.0283, 0.2973, 0.8391], ["Y", 0.3216, 0.4133, 0.6509], ["O", 0.7909, 0.678, 0.9059], ["Y", 0.8071, 0.5129, 0.9373], ["Y", 0.432, 0.6055, 0.9322], ["Er", 0.9382, 0.7237, 0.7157], ["O", 0.791, 0.7053, 0.8123], ["O", 0.1583, 0.455, 0.7679], ["Y", 0.6755, 0.6805, 0.6508], ["O", 0.2074, 0.7255, 0.7997], ["O", 0.5051, 0.8088, 0.9077], ["Er", 0.6567, 0.0107, 0.9337], ["O", 0.8468, 0.6911, 0.9654], ["O", 0.8256, 0.1622, 0.6236], ["Y", 0.9739, 0.4968, 0.8634], ["O", 0.9936, 0.9986, 0.624], ["O", 0.1729, 0.8391, 0.6274], ["O", 0.0336, 0.6636, 0.6826], ["O", 0.3358, 0.6498, 0.6248], ["Er", 0.8153, 0.2326, 0.8057], ["Er", 0.5176, 0.2172, 0.6571], ["Er", 0.4573, 0.7718, 0.8619], ["O", 0.6973, 0.9134, 0.7457], ["Y", 0.3109, 0.3953, 0.8652], ["O", 0.7579, 0.2432, 0.8531], ["O", 0.7681, 0.2883, 0.6734], ["O", 0.45, 0.7002, 0.8049], ["O", 0.8307, 0.662, 0.6251], ["Er", 0.7614, 0.2814, 0.7231], ["O", 0.832, 0.031, 0.677], ["Er", 0.5376, 0.1674, 0.8694], ["O", 0.1422, 0.3213, 0.6226], ["Er", 0.5749, 0.5173, 0.7175], ["O", 0.5042, 0.0336, 0.6253], ["O", 0.2931, 0.3771, 0.8147], ["Y", 0.6463, 0.9891, 0.6521], ["O", 0.0011, 0.7245, 0.8578], ["Y", 0.0056, 0.3429, 0.9368], ["O", 0.5026, 0.9936, 0.9664], ["O", 0.6639, 0.8375, 0.6236], ["Er", 0.1823, 0.6675, 0.7555], ["Er", 0.3254, 0.9634, 0.9389], ["O", 0.6693, 0.3399, 0.9641], ["O", 0.9369, 0.4975, 0.8144], ["Y", 0.8669, 0.1017, 0.8658], ["Y", 0.1772, 0.971, 0.8667], ["O", 0.3276, 0.0573, 0.6804], ["O", 0.0102, 0.4968, 0.6252], ["O", 0.6809, 0.8412, 0.9615], ["O", 0.5004, 0.5013, 0.9629], ["O", 0.9862, 0.4969, 0.964], ["O", 0.7499, 0.7227, 0.696], ["O", 0.1958, 0.4911, 0.6776], ["O", 0.6718, 0.3516, 0.6234], ["O", 0.0205, 0.0314, 0.854], ["Y", 0.019, 0.7544, 0.811], ["Y", 0.8823, 0.8652, 0.9345], ["O", 0.5091, 0.5201, 0.622], ["O", 0.0239, 0.0252, 0.9652], ["O", 0.355, 0.2122, 0.8674], ["O", 0.1914, 0.9887, 0.8114], ["Y", 0.6905, 0.8672, 0.7953], ["Er", 0.8588, 0.5013, 0.6528], ["O", 0.2368, 0.3873, 0.9106], ["O", 0.6131, 0.5772, 0.763], ["O", 0.5324, 0.435, 0.6729]]}, "structure_after_r2scan": {"lattice_angstrom": [[9.228, 5.328, 0.0], [-9.228, 5.328, 0.0], [0.0, 0.0, 46.512]], "sites_fractional": [["Si", 0.0042, 0.5, 0.5894], ["Si", 0.1674, 0.8323, 0.5915], ["Si", 0.9983, 0.0018, 0.5905], ["Si", 0.1613, 0.3306, 0.588], ["Si", 0.3347, 0.6652, 0.5891], ["Si", 0.3316, 0.1696, 0.5898], ["Si", 0.5015, 0.5041, 0.5882], ["Si", 0.6658, 0.835, 0.5882], ["Si", 0.4984, 0.0065, 0.5895], ["Si", 0.6677, 0.3364, 0.5881], ["Si", 0.8344, 0.6663, 0.5903], ["Si", 0.829, 0.1645, 0.589], ["C", 0.1683, 0.6679, 0.5763], ["C", 0.3304, 0.0014, 0.5767], ["C", 0.1652, 0.1659, 0.5757], ["C", 0.3318, 0.4982, 0.5753], ["C", 0.4992, 0.8369, 0.5762], ["C", 0.4991, 0.3347, 0.5759], ["C", 0.6694, 0.669, 0.5757], ["C", 0.8329, 0.0002, 0.5756], ["C", 0.6656, 0.1686, 0.5753], ["C", 0.8368, 0.5025, 0.5761], ["C", 0.0004, 0.834, 0.5776], ["C", 0.9964, 0.332, 0.5754], ["Si", 0.1668, 0.6671, 0.5355], ["Si", 0.3324, 0.0001, 0.5356], ["Si", 0.1664, 0.1661, 0.5352], ["Si", 0.3328, 0.4994, 0.5349], ["Si", 0.4997, 0.8343, 0.5353], ["Si", 0.4991, 0.333, 0.5351], ["Si", 0.6677, 0.6672, 0.535], ["Si", 0.8336, 0.0, 0.5351], ["Si", 0.6665, 0.1667, 0.535], ["Si", 0.8344, 0.5008, 0.5353], ["Si", 0.0, 0.8333, 0.536], ["Si", 0.999, 0.333, 0.535], ["C", 0.1667, 0.5, 0.5216], ["C", 0.3333, 0.8333, 0.5216], ["C", 0.1667, 1.0, 0.5216], ["C", 0.3333, 0.3333, 0.5216], ["C", 0.5, 0.6667, 0.5216], ["C", 0.5, 0.1667, 0.5216], ["C", 0.6667, 0.5, 0.5216], ["C", 0.8333, 0.8333, 0.5216], ["C", 0.6667, 1.0, 0.5216], ["C", 0.8333, 0.3333, 0.5216], ["C", 0.0, 0.6667, 0.5216], ["C", 0.0, 0.1667, 0.5216], ["Si", 0.1667, 0.5, 0.4809], ["Si", 0.3333, 0.8333, 0.4809], ["Si", 0.1667, 1.0, 0.4809], ["Si", 0.3333, 0.3333, 0.4809], ["Si", 0.5, 0.6667, 0.4809], ["Si", 0.5, 0.1667, 0.4809], ["Si", 0.6667, 0.5, 0.4809], ["Si", 0.8333, 0.8333, 0.4809], ["Si", 0.6667, 1.0, 0.4809], ["Si", 0.8333, 0.3333, 0.4809], ["Si", 0.0, 0.6667, 0.4809], ["Si", 0.0, 0.1667, 0.4809], ["C", 0.1667, 0.6667, 0.4674], ["C", 0.3333, 0.0, 0.4674], ["C", 0.1667, 0.1667, 0.4674], ["C", 0.3333, 0.5, 0.4674], ["C", 0.5, 0.8333, 0.4674], ["C", 0.5, 0.3333, 0.4674], ["C", 0.6667, 0.6667, 0.4674], ["C", 0.8333, 0.0, 0.4674], ["C", 0.6667, 0.1667, 0.4674], ["C", 0.8333, 0.5, 0.4674], ["C", 0.0, 0.8333, 0.4674], ["C", 0.0, 0.3333, 0.4674], ["Si", 0.1667, 0.6667, 0.4268], ["Si", 0.3333, 0.0, 0.4268], ["Si", 0.1667, 0.1667, 0.4268], ["Si", 0.3333, 0.5, 0.4268], ["Si", 0.5, 0.8333, 0.4268], ["Si", 0.5, 0.3333, 0.4268], ["Si", 0.6667, 0.6667, 0.4268], ["Si", 0.8333, 0.0, 0.4268], ["Si", 0.6667, 0.1667, 0.4268], ["Si", 0.8333, 0.5, 0.4268], ["Si", 0.0, 0.8333, 0.4268], ["Si", 0.0, 0.3333, 0.4268], ["C", 1.0, 0.5, 0.4134], ["C", 0.1667, 0.8333, 0.4134], ["C", 0.0, 0.0, 0.4134], ["C", 0.1667, 0.3333, 0.4134], ["C", 0.3333, 0.6667, 0.4134], ["C", 0.3333, 0.1667, 0.4134], ["C", 0.5, 0.5, 0.4134], ["C", 0.6667, 0.8333, 0.4134], ["C", 0.5, 1.0, 0.4134], ["C", 0.6667, 0.3333, 0.4134], ["C", 0.8333, 0.6667, 0.4134], ["C", 0.8333, 0.1667, 0.4134], ["Si", 1.0, 0.5, 0.3727], ["Si", 0.1667, 0.8333, 0.3727], ["Si", 0.0, 0.0, 0.3727], ["Si", 0.1667, 0.3333, 0.3727], ["Si", 0.3333, 0.6667, 0.3727], ["Si", 0.3333, 0.1667, 0.3727], ["Si", 0.5, 0.5, 0.3727], ["Si", 0.6667, 0.8333, 0.3727], ["Si", 0.5, 1.0, 0.3727], ["Si", 0.6667, 0.3333, 0.3727], ["Si", 0.8333, 0.6667, 0.3727], ["Si", 0.8333, 0.1667, 0.3727], ["C", 0.1667, 0.6667, 0.3591], ["C", 0.3333, 0.0, 0.3591], ["C", 0.1667, 0.1667, 0.3591], ["C", 0.3333, 0.5, 0.3591], ["C", 0.5, 0.8333, 0.3591], ["C", 0.5, 0.3333, 0.3591], ["C", 0.6667, 0.6667, 0.3591], ["C", 0.8333, 0.0, 0.3591], ["C", 0.6667, 0.1667, 0.3591], ["C", 0.8333, 0.5, 0.3591], ["C", 0.0, 0.8333, 0.3591], ["C", 0.0, 0.3333, 0.3591], ["H", 0.1667, 0.6667, 0.3361], ["H", 0.3333, 0.0, 0.3361], ["H", 0.1667, 0.1667, 0.3361], ["H", 0.3333, 0.5, 0.3361], ["H", 0.5, 0.8333, 0.3361], ["H", 0.5, 0.3333, 0.3361], ["H", 0.6667, 0.6667, 0.3361], ["H", 0.8333, 0.0, 0.3361], ["H", 0.6667, 0.1667, 0.3361], ["H", 0.8333, 0.5, 0.3361], ["H", 0.0, 0.8333, 0.3361], ["H", 0.0, 0.3333, 0.3361], ["Si", 0.9979, 0.4975, 0.9994], ["Si", 0.163, 0.8275, 0.9999], ["Si", 0.0028, 0.0016, 0.0005], ["Si", 0.168, 0.3333, 0.0003], ["Si", 0.3319, 0.665, 0.999], ["Si", 0.3361, 0.1639, 0.0002], ["Si", 0.5006, 0.4978, 0.9988], ["Si", 0.6679, 0.8304, 0.9992], ["Si", 0.5016, 0.9967, 0.0014], ["Si", 0.6658, 0.3317, 0.9987], ["Si", 0.8345, 0.6674, 0.001], ["Si", 0.8284, 0.162, 0.0], ["C", 0.1649, 0.6626, 0.0132], ["C", 0.3329, 0.9963, 0.0134], ["C", 0.1698, 0.1671, 0.0132], ["C", 0.3341, 0.4993, 0.0129], ["C", 0.5011, 0.8298, 0.0133], ["C", 0.5001, 0.3316, 0.0128], ["C", 0.6662, 0.6646, 0.0132], ["C", 0.8334, 0.9981, 0.0131], ["C", 0.666, 0.1661, 0.0136], ["C", 0.833, 0.4989, 0.0132], ["C", 0.0005, 0.8341, 0.0138], ["C", 0.9984, 0.3302, 0.0127], ["Si", 0.1662, 0.6656, 0.0538], ["Si", 0.3331, 0.9993, 0.0541], ["Si", 0.1675, 0.1669, 0.0541], ["Si", 0.3336, 0.5, 0.0537], ["Si", 0.5002, 0.8322, 0.0539], ["Si", 0.5, 0.3331, 0.0537], ["Si", 0.6661, 0.6663, 0.0539], ["Si", 0.833, 0.9993, 0.0539], ["Si", 0.6666, 0.167, 0.0541], ["Si", 0.8332, 0.4997, 0.0539], ["Si", 0.0001, 0.8335, 0.0542], ["Si", 0.9996, 0.3329, 0.0538], ["C", 0.1667, 0.5, 0.0676], ["C", 0.3333, 0.8333, 0.0676], ["C", 0.1667, 1.0, 0.0676], ["C", 0.3333, 0.3333, 0.0676], ["C", 0.5, 0.6667, 0.0676], ["C", 0.5, 0.1667, 0.0676], ["C", 0.6667, 0.5, 0.0676], ["C", 0.8333, 0.8333, 0.0676], ["C", 0.6667, 1.0, 0.0676], ["C", 0.8333, 0.3333, 0.0676], ["C", 0.0, 0.6667, 0.0676], ["C", 0.0, 0.1667, 0.0676], ["Si", 0.1667, 0.5, 0.1083], ["Si", 0.3333, 0.8333, 0.1083], ["Si", 0.1667, 1.0, 0.1083], ["Si", 0.3333, 0.3333, 0.1083], ["Si", 0.5, 0.6667, 0.1083], ["Si", 0.5, 0.1667, 0.1083], ["Si", 0.6667, 0.5, 0.1083], ["Si", 0.8333, 0.8333, 0.1083], ["Si", 0.6667, 1.0, 0.1083], ["Si", 0.8333, 0.3333, 0.1083], ["Si", 0.0, 0.6667, 0.1083], ["Si", 0.0, 0.1667, 0.1083], ["C", 0.1667, 0.6667, 0.1218], ["C", 0.3333, 0.0, 0.1218], ["C", 0.1667, 0.1667, 0.1218], ["C", 0.3333, 0.5, 0.1218], ["C", 0.5, 0.8333, 0.1218], ["C", 0.5, 0.3333, 0.1218], ["C", 0.6667, 0.6667, 0.1218], ["C", 0.8333, 0.0, 0.1218], ["C", 0.6667, 0.1667, 0.1218], ["C", 0.8333, 0.5, 0.1218], ["C", 0.0, 0.8333, 0.1218], ["C", 0.0, 0.3333, 0.1218], ["Si", 0.1667, 0.6667, 0.1624], ["Si", 0.3333, 0.0, 0.1624], ["Si", 0.1667, 0.1667, 0.1624], ["Si", 0.3333, 0.5, 0.1624], ["Si", 0.5, 0.8333, 0.1624], ["Si", 0.5, 0.3333, 0.1624], ["Si", 0.6667, 0.6667, 0.1624], ["Si", 0.8333, 0.0, 0.1624], ["Si", 0.6667, 0.1667, 0.1624], ["Si", 0.8333, 0.5, 0.1624], ["Si", 0.0, 0.8333, 0.1624], ["Si", 0.0, 0.3333, 0.1624], ["C", 1.0, 0.5, 0.1758], ["C", 0.1667, 0.8333, 0.1758], ["C", 0.0, 0.0, 0.1758], ["C", 0.1667, 0.3333, 0.1758], ["C", 0.3333, 0.6667, 0.1758], ["C", 0.3333, 0.1667, 0.1758], ["C", 0.5, 0.5, 0.1758], ["C", 0.6667, 0.8333, 0.1758], ["C", 0.5, 1.0, 0.1758], ["C", 0.6667, 0.3333, 0.1758], ["C", 0.8333, 0.6667, 0.1758], ["C", 0.8333, 0.1667, 0.1758], ["Si", 1.0, 0.5, 0.2165], ["Si", 0.1667, 0.8333, 0.2165], ["Si", 0.0, 0.0, 0.2165], ["Si", 0.1667, 0.3333, 0.2165], ["Si", 0.3333, 0.6667, 0.2165], ["Si", 0.3333, 0.1667, 0.2165], ["Si", 0.5, 0.5, 0.2165], ["Si", 0.6667, 0.8333, 0.2165], ["Si", 0.5, 1.0, 0.2165], ["Si", 0.6667, 0.3333, 0.2165], ["Si", 0.8333, 0.6667, 0.2165], ["Si", 0.8333, 0.1667, 0.2165], ["C", 0.1667, 0.6667, 0.2301], ["C", 0.3333, 0.0, 0.2301], ["C", 0.1667, 0.1667, 0.2301], ["C", 0.3333, 0.5, 0.2301], ["C", 0.5, 0.8333, 0.2301], ["C", 0.5, 0.3333, 0.2301], ["C", 0.6667, 0.6667, 0.2301], ["C", 0.8333, 0.0, 0.2301], ["C", 0.6667, 0.1667, 0.2301], ["C", 0.8333, 0.5, 0.2301], ["C", 0.0, 0.8333, 0.2301], ["C", 0.0, 0.3333, 0.2301], ["H", 0.1667, 0.6667, 0.2531], ["H", 0.3333, 0.0, 0.2531], ["H", 0.1667, 0.1667, 0.2531], ["H", 0.3333, 0.5, 0.2531], ["H", 0.5, 0.8333, 0.2531], ["H", 0.5, 0.3333, 0.2531], ["H", 0.6667, 0.6667, 0.2531], ["H", 0.8333, 0.0, 0.2531], ["H", 0.6667, 0.1667, 0.2531], ["H", 0.8333, 0.5, 0.2531], ["H", 0.0, 0.8333, 0.2531], ["H", 0.0, 0.3333, 0.2531], ["O", 0.7514, 0.447, 0.7252], ["O", 0.9024, 0.4015, 0.9058], ["O", 0.3281, 0.8484, 0.7504], ["Y", 0.1873, 0.338, 0.7181], ["O", 0.904, 0.0351, 0.7953], ["O", 0.753, 0.2638, 0.7684], ["O", 0.698, 0.8441, 0.8487], ["O", 0.1582, 0.8215, 0.9652], ["O", 0.9847, 0.6343, 0.7598], ["O", 0.3934, 0.8921, 0.8498], ["Y", 0.1658, 0.4545, 0.8135], ["Y", 0.9757, 0.1982, 0.6576], ["O", 0.549, 0.0649, 0.7194], ["O", 0.9477, 0.2018, 0.7148], ["Y", 0.1077, 0.0953, 0.8145], ["O", 0.5075, 0.0396, 0.9079], ["Er", 0.3838, 0.8789, 0.8015], ["Er", 0.1547, 0.9957, 0.6541], ["O", 0.3305, 0.1778, 0.6264], ["O", 0.3764, 0.5852, 0.7343], ["O", 0.071, 0.9205, 0.7175], ["O", 0.3591, 0.2856, 0.7343], ["Er", 0.3999, 0.4746, 0.7752], ["O", 0.3316, 0.6642, 0.964], ["Y", 0.2309, 0.6708, 0.6591], ["Y", 0.7689, 0.4681, 0.7753], ["O", 0.5273, 0.5475, 0.8645], ["O", 0.6127, 0.9794, 0.8002], ["O", 0.1616, 0.1856, 0.6772], ["Y", 0.7697, 0.6869, 0.8592], ["O", 0.1666, 0.3309, 0.9643], ["O", 0.168, 0.9848, 0.9119], ["Y", 0.3267, 0.0484, 0.7243], ["O", 0.8165, 0.1533, 0.9644], ["O", 0.3346, 0.152, 0.964], ["Y", 0.5045, 0.8353, 0.7253], ["O", 0.4583, 0.7939, 0.6794], ["O", 0.8661, 0.0532, 0.9125], ["Y", 0.8844, 0.9651, 0.7168], ["O", 0.2324, 0.5333, 0.858], ["Er", 0.1861, 0.1683, 0.9367], ["O", 0.0283, 0.2459, 0.8395], ["Y", 0.3243, 0.3859, 0.6513], ["O", 0.8083, 0.6688, 0.9054], ["Y", 0.8147, 0.5045, 0.9367], ["Y", 0.4012, 0.5667, 0.934], ["Er", 0.9372, 0.6837, 0.7165], ["O", 0.8027, 0.6715, 0.8112], ["O", 0.1549, 0.4067, 0.7661], ["Y", 0.6779, 0.6835, 0.6527], ["O", 0.2013, 0.6659, 0.7973], ["O", 0.5178, 0.7665, 0.9069], ["Er", 0.6404, 0.9757, 0.9338], ["O", 0.8408, 0.6769, 0.9656], ["O", 0.8171, 0.1513, 0.624], ["Y", 0.9802, 0.4529, 0.8629], ["O", 0.002, 0.0106, 0.6258], ["O", 0.1716, 0.8317, 0.6272], ["O", 0.0247, 0.6234, 0.6831], ["O", 0.3399, 0.6551, 0.6237], ["Er", 0.8125, 0.1804, 0.8043], ["Er", 0.5204, 0.2097, 0.6555], ["Er", 0.4653, 0.723, 0.8616], ["O", 0.7022, 0.8666, 0.7456], ["Y", 0.3247, 0.3551, 0.8634], ["O", 0.7518, 0.1878, 0.8519], ["O", 0.7416, 0.2585, 0.6731], ["O", 0.4497, 0.6607, 0.8024], ["O", 0.829, 0.6548, 0.6268], ["Er", 0.7593, 0.2412, 0.7212], ["O", 0.8065, 0.9725, 0.6751], ["Er", 0.5299, 0.1067, 0.8659], ["O", 0.1461, 0.3196, 0.6229], ["Er", 0.576, 0.4871, 0.7182], ["O", 0.5009, 0.0285, 0.6248], ["O", 0.2891, 0.3292, 0.8129], ["Y", 0.6257, 0.9707, 0.6529], ["O", 0.0096, 0.6781, 0.8573], ["Y", 0.9824, 0.311, 0.938], ["O", 0.505, 0.9908, 0.9662], ["O", 0.6621, 0.8324, 0.6237], ["Er", 0.1803, 0.6168, 0.7536], ["Er", 0.3291, 0.9706, 0.9406], ["O", 0.6691, 0.3366, 0.9638], ["O", 0.9334, 0.4451, 0.8151], ["Y", 0.8634, 0.0578, 0.8655], ["Y", 0.176, 0.9229, 0.8672], ["O", 0.3408, 0.0402, 0.6797], ["O", 0.0141, 0.5001, 0.6252], ["O", 0.6788, 0.8338, 0.9632], ["O", 0.5012, 0.4987, 0.9637], ["O", 0.9844, 0.4842, 0.9637], ["O", 0.7559, 0.6945, 0.6984], ["O", 0.2005, 0.46, 0.6788], ["O", 0.671, 0.3461, 0.623], ["O", 0.0064, 0.9658, 0.8542], ["Y", 0.023, 0.7053, 0.8099], ["Y", 0.8611, 0.8427, 0.9358], ["O", 0.5094, 0.5178, 0.6233], ["O", 0.0123, 0.0128, 0.9649], ["O", 0.3577, 0.1614, 0.8613], ["O", 0.1953, 0.9358, 0.8116], ["Y", 0.6934, 0.8189, 0.7941], ["Er", 0.8515, 0.4777, 0.652], ["O", 0.2434, 0.3523, 0.9081], ["O", 0.6121, 0.5335, 0.7644], ["O", 0.5314, 0.4143, 0.6737]]}, "definitions": "The barrier for holes is the channel's valence edge less the insulator's, and that for electrons is the insulator's conduction edge less the channel's. By our own rule, the glass's valence edge passes over one filled level for every 20 anions, which in oxides usually puts it 0.2 to 0.7 eV under the highest, and with nitrogen can put it further. Its conduction edge passes over up to as many empty levels that are spread over fewer than ten atoms.", "run_times": ["r²SCAN and HSE06 on the channel's crystal in our DFT code (8 atoms): 8 s on 16 vCPUs (Intel Xeon).", "melt, quench and vibrations of the glass with PET-MAD, 6 runs (100 atoms): 2,174 to 2,250 s each on 4 vCPUs (AMD EPYC).", "r²SCAN relaxation of the glass in our DFT code, 6 runs (100 atoms): 109 to 441 s each on 16 vCPUs (AMD EPYC, Intel Xeon).", "levels of the glass in our DFT code, once with HSE06 and twice with dielectric-dependent PBE0, 6 runs (100 atoms): 219 to 550 s each on 16 vCPUs (AMD EPYC, Intel Xeon).", "melt and quench of the insulator on the channel with PET-MAD, 10 runs (275 atoms): 1,097 to 1,901 s each on 16 vCPUs (AMD EPYC).", "r²SCAN relaxation of the stack in our DFT code, 10 runs (371 atoms): 207 to 503 s each on 16 vCPUs (AMD EPYC, Intel Xeon)."]}